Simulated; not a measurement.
{"material": "amorphous SiO₂/largely crystalline HfO₂ with an oxide layer of 50% Tm and 50% Y", "family": "dipole layers between amorphous silica and largely crystalline hafnia", "design": {"dopant": "Y", "codopant": "Tm", "share": 50}, "added_cations_1e14_per_cm2": {"Tm": 3.63, "Y": 3.63}, "method": "Learned potentials made this structure. NEP89 quenched the two films, and PET-MAD relaxed them, and then, with every mass set to 25 u, melted the middle of the stack at 5000 K, held it at 3200 K for 4.5 ps, cooled it to 1400 K in 9 ps and then to 100 K, and relaxed it. r²SCAN in our DFT code at 500 eV (PAW, Γ point, dipole correction) then relaxed it for up to 12 steps, towards 0.12 eV/Å. Atoms tagged 0 stayed where the potentials put them, and those tagged 2 moved as one body. The undoped stacks' and crystalline oxides' values were calculated beforehand in our DFT code, with the same PAW files. A threshold shift is the vacuum step of a blank, which is the same stack with a layer of HfO₂, less this stack's. The learned potential is poor for open 4f shells, so it melted Lu in place of Tm, and only the DFT relaxation tells the two apart. There Tm is trivalent, with its 4f electrons held in the core, so their levels are left out of the gap.", "check_against_measurements": "This method missed its check: for six elements, differences between mean shifts were 0.32 V off, where 0.25 was allowed and predicting no change gives 0.44. That supports a large change's direction, and not its size. The other quantities are unchecked. No measured shift was compared for Tm. Measured with Y alone, in other stacks: −0.14 V for 0.1 nm of its oxide, and −0.22 V for 0.7 nm (Zheng et al., IEEE Transactions on Electron Devices, 2022).", "limits": "There is no silicon channel, gate metal or fixed charge, and the layer was put at the interface by hand. The potentials have no explicit long-range electrostatics. PET-MAD's energies favour large dipoles more than r²SCAN's do, so it probably exaggerates differences between layers. The slab's free faces can set its gap. The melt's height is fixed by an assumed volume for each oxide, which the added thickness mostly repeats.", "note": "This is one small glass. Its step scatters from glass to glass by 0.6 to 1.2 V, depending on the layer, so only the mean of many is a prediction. A state's shares are as our DFT code divides it among the atoms, and another division would give other shares.", "caution": "Some of these results are doubtful; see the notes after them.", "zero_of_the_shifts": "The blank only adds HfO₂ to HfO₂, which should shift nothing, yet its vacuum step lies 0.26 ± 0.05 V from that of the stack with no layer, for an unknown cause. So the zero of these shifts is unsure by about that much, and those from the blank were mostly more negative than the measured ones.", "threshold_shift_of_all_cells_V": {"mean": -0.305, "standard_error": 0.077, "cells": 127, "mean_from_the_stack_with_no_layer": -0.043}, "r2SCAN": {"vacuum_step_hafnia_less_silica_eV": -1.618, "slab_gap_eV": 4.385, "highest_filled_state_shares": {"Si": 0.04, "O": 0.95, "Hf": 0.0, "Tm": 0.0, "Y": 0.01}, "lowest_empty_state_shares": {"Si": 0.0, "O": 0.39, "Hf": 0.61, "Tm": 0.0, "Y": 0.0}, "threshold_shift_V": -0.223, "largest_force_left_eV_per_angstrom": 0.099, "dopants": {"Tm": {"effective_coordination_number": 5.29, "oxygen_bond_angstrom": 2.238, "share_of_its_oxygens_on_Si": 0.58, "share_of_its_oxygens_on_Hf": 0.47}, "Y": {"effective_coordination_number": 5.34, "oxygen_bond_angstrom": 2.266, "share_of_its_oxygens_on_Si": 0.43, "share_of_its_oxygens_on_Hf": 0.61}}, "Si_O_Si_bridges": 39, "oxygens_on_one_Si": 18, "O_O_bonds": 0}, "structure_from_the_learned_potentials": {"cell_angstrom": [10.5, 10.5, 29.0], "elements": "Si O O O O Si Si O O O Si O Si O O Si Si O Si Si O O O O O O O Si O O Si O O O O O O O Si O Si Si O O Si O Si O O O O Si O O O O Si O O O Si O O Si O O Si O O Si Si Si O O O O Hf O O Hf Hf O O O O O Hf O O O O O Hf O O O Hf O O O O O O Hf O O Hf Hf Hf O O O O O Hf O O Hf Hf Hf O O Hf O O Hf O O O O Hf Hf O O Hf O Hf O Hf Hf O Hf Hf O Tm O O O O Y O O Tm O Tm Y Y O O Y O O Tm O", "tags": "11111010010010001101010101001101001111001001101010010010000111100101101111211121121112111212112221221111212212122111111222222121212211222212222211111111111111111111", "positions_angstrom": [[6.676, 0.951, 11.822], [5.181, 7.203, 11.756], [7.183, 0.879, 15.759], [10.067, 1.272, 10.65], [7.614, 1.241, 10.523], [1.683, 9.349, 5.788], [9.121, 6.933, 9.47], [3.358, 4.165, 8.384], [4.925, 0.256, 5.546], [8.607, 8.296, 10.095], [9.61, 0.079, 5.973], [5.833, 0.377, 8.013], [4.232, 2.902, 11.186], [0.012, 7.313, 8.665], [5.95, 8.423, 5.217], [5.747, 9.278, 8.283], [8.836, 2.072, 9.841], [9.665, 6.044, 10.753], [7.364, 8.308, 6.061], [4.194, 2.355, 13.956], [2.105, 6.207, 7.632], [9.348, 0.08, 14.339], [8.967, 1.576, 5.795], [0.846, 2.437, 14.382], [4.511, 8.769, 7.337], [5.34, 8.92, 9.779], [7.072, 8.589, 7.644], [4.584, 9.181, 5.743], [0.492, 4.176, 12.103], [3.656, 9.307, 11.937], [1.116, 0.447, 8.094], [3.474, 2.122, 15.412], [8.209, 4.13, 6.485], [3.106, 8.949, 5.065], [9.366, 3.606, 10.054], [4.618, 4.471, 11.138], [6.238, 9.879, 11.933], [3.36, 10.012, 16.395], [8.014, 2.541, 6.717], [8.266, 6.064, 8.385], [8.199, 1.268, 14.576], [0.682, 6.831, 7.26], [0.907, 7.991, 6.182], [10.206, 7.802, 14.479], [5.109, 8.819, 11.379], [1.533, 2.036, 8.079], [9.677, 9.193, 15.177], [8.243, 2.182, 8.289], [1.326, 4.898, 9.739], [2.145, 10.183, 7.1], [6.48, 2.259, 6.309], [2.35, 9.139, 12.927], [10.131, 0.107, 7.53], [10.202, 5.732, 6.604], [5.491, 1.988, 11.477], [7.892, 6.78, 5.892], [8.597, 5.654, 6.835], [3.987, 2.076, 7.119], [8.492, 9.428, 5.653], [0.254, 3.113, 16.758], [10.492, 4.636, 10.641], [2.892, 5.946, 12.478], [5.643, 9.064, 15.603], [5.31, 1.259, 6.75], [0.48, 10.253, 5.094], [3.41, 2.248, 9.929], [3.064, 2.584, 8.317], [1.343, 10.253, 9.508], [3.552, 6.431, 9.899], [2.675, 5.5, 8.952], [4.065, 6.02, 11.414], [10.336, 3.414, 15.211], [2.032, 8.254, 18.141], [1.728, 0.368, 18.192], [1.945, 9.309, 22.121], [8.948, 10.345, 18.275], [0.186, 9.233, 18.402], [10.44, 5.023, 14.912], [8.944, 9.309, 22.119], [3.549, 9.609, 18.539], [1.964, 6.885, 19.789], [3.695, 8.983, 23.934], [1.765, 5.608, 18.166], [5.165, 3.286, 19.41], [0.215, 0.053, 20.252], [1.941, 1.337, 21.919], [0.398, 4.157, 18.525], [10.388, 2.548, 19.684], [8.864, 2.734, 14.906], [5.444, 4.058, 22.119], [5.643, 5.757, 18.333], [8.945, 4.061, 22.123], [5.353, 7.061, 19.796], [0.171, 7.925, 20.013], [3.694, 1.29, 23.874], [0.193, 6.542, 23.884], [3.696, 10.422, 22.403], [7.275, 5.901, 15.469], [7.194, 6.541, 23.879], [1.945, 4.061, 22.118], [4.087, 5.773, 16.032], [7.138, 0.15, 20.339], [3.622, 8.227, 20.129], [5.621, 1.434, 19.75], [0.197, 3.731, 23.933], [7.247, 7.848, 19.532], [5.444, 7.837, 23.509], [0.193, 10.424, 22.404], [6.958, 4.225, 18.594], [7.193, 3.732, 23.935], [8.92, 5.042, 18.159], [0.193, 8.985, 23.933], [8.942, 1.338, 21.923], [3.671, 0.534, 20.116], [5.184, 0.429, 15.793], [3.666, 5.625, 20.16], [7.514, 2.364, 19.121], [8.896, 1.107, 19.806], [8.964, 6.67, 19.71], [8.944, 7.838, 23.51], [8.945, 6.589, 21.925], [3.696, 6.541, 23.881], [5.444, 2.586, 23.509], [5.442, 1.336, 21.923], [0.194, 1.291, 23.876], [1.714, 1.523, 19.828], [7.192, 8.982, 23.934], [5.361, 0.389, 18.006], [5.442, 6.584, 21.926], [0.188, 5.368, 20.245], [8.944, 2.586, 23.509], [1.943, 7.838, 23.513], [2.232, 3.115, 18.82], [7.318, 5.325, 20.303], [0.195, 5.176, 22.41], [5.445, 9.308, 22.117], [3.695, 5.175, 22.408], [7.195, 1.29, 23.88], [5.697, 4.821, 15.43], [7.195, 5.173, 22.408], [1.943, 6.589, 21.928], [1.944, 2.586, 23.505], [7.196, 10.424, 22.406], [3.694, 3.732, 23.933], [1.07, 6.464, 13.335], [4.975, 0.944, 13.867], [3.262, 2.597, 12.544], [1.828, 0.111, 13.445], [2.611, 8.099, 14.17], [1.071, 2.022, 12.302], [7.549, 1.411, 13.099], [5.899, 3.6, 16.91], [1.701, 0.832, 15.782], [1.109, 8.41, 12.1], [9.129, 6.503, 16.02], [7.149, 9.102, 17.604], [10.306, 9.472, 10.65], [4.967, 8.24, 18.01], [9.416, 7.619, 17.904], [3.785, 4.528, 18.119], [8.334, 8.623, 15.852], [0.311, 9.678, 16.259], [3.914, 7.911, 15.891], [5.169, 3.632, 13.938]]}, "structure_after_r2SCAN": {"cell_angstrom": [10.5, 10.5, 29.0], "elements": "Si O O O O Si Si O O O Si O Si O O Si Si O Si Si O O O O O O O Si O O Si O O O O O O O Si O Si Si O O Si O Si O O O O Si O O O O Si O O O Si O O Si O O Si O O Si Si Si O O O O Hf O O Hf Hf O O O O O Hf O O O O O Hf O O O Hf O O O O O O Hf O O Hf Hf Hf O O O O O Hf O O Hf Hf Hf O O Hf O O Hf O O O O Hf Hf O O Hf O Hf O Hf Hf O Hf Hf O Tm O O O O Y O O Tm O Tm Y Y O O Y O O Tm O", "tags": "11111010010010001101010101001101001111001001101010010010000111100101101111211121121112111212112221221111212212122111111222222121212211222212222211111111111111111111", "positions_angstrom": [[6.708, 0.899, 11.719], [5.251, 7.155, 11.728], [7.257, 0.82, 15.59], [10.154, 1.356, 10.559], [7.744, 1.067, 10.471], [1.683, 9.349, 5.788], [9.123, 6.939, 9.466], [3.358, 4.165, 8.384], [4.925, 0.256, 5.546], [8.597, 8.293, 10.093], [9.61, 0.079, 5.973], [5.833, 0.377, 8.013], [4.321, 2.896, 11.083], [0.012, 7.313, 8.665], [5.95, 8.423, 5.217], [5.747, 9.278, 8.283], [8.86, 2.071, 9.811], [9.68, 6.049, 10.75], [7.364, 8.308, 6.061], [4.259, 2.405, 13.823], [2.105, 6.207, 7.632], [9.382, 0.077, 14.052], [8.967, 1.576, 5.795], [0.91, 2.444, 14.172], [4.511, 8.769, 7.337], [5.377, 8.88, 9.766], [7.072, 8.589, 7.644], [4.584, 9.181, 5.743], [0.518, 4.167, 12.028], [3.704, 9.271, 11.857], [1.116, 0.447, 8.094], [3.532, 2.212, 15.267], [8.209, 4.13, 6.485], [3.106, 8.949, 5.065], [9.297, 3.634, 10.037], [4.721, 4.458, 11.011], [6.286, 9.832, 11.913], [3.405, 10.05, 16.15], [8.014, 2.541, 6.717], [8.266, 6.064, 8.385], [8.25, 1.259, 14.398], [0.682, 6.831, 7.26], [0.907, 7.991, 6.182], [10.249, 7.802, 14.237], [5.164, 8.771, 11.357], [1.533, 2.036, 8.079], [9.716, 9.199, 14.907], [8.243, 2.182, 8.289], [1.304, 4.887, 9.695], [2.145, 10.183, 7.1], [6.48, 2.259, 6.309], [2.355, 9.113, 12.772], [10.131, 0.107, 7.53], [10.202, 5.732, 6.604], [5.573, 1.942, 11.239], [7.892, 6.78, 5.892], [8.597, 5.654, 6.835], [3.987, 2.076, 7.119], [8.492, 9.428, 5.653], [0.326, 3.104, 16.54], [10.465, 4.627, 10.591], [2.983, 5.85, 12.433], [5.665, 9.048, 15.349], [5.31, 1.259, 6.75], [0.48, 10.253, 5.094], [3.389, 2.233, 9.91], [3.064, 2.584, 8.317], [1.33, 10.246, 9.508], [3.556, 6.436, 9.887], [2.675, 5.5, 8.952], [4.139, 5.979, 11.358], [10.39, 3.405, 14.998], [2.076, 8.318, 17.864], [1.762, 0.437, 17.909], [1.971, 9.402, 21.829], [8.996, 10.424, 17.995], [0.218, 9.301, 18.135], [10.461, 5.014, 14.716], [8.97, 9.402, 21.828], [3.594, 9.681, 18.294], [1.999, 6.949, 19.499], [3.722, 9.076, 23.642], [1.793, 5.677, 17.874], [5.216, 3.367, 19.117], [0.246, 0.125, 19.965], [1.967, 1.429, 21.628], [0.439, 4.222, 18.258], [10.422, 2.619, 19.408], [8.922, 2.71, 14.748], [5.47, 4.15, 21.828], [5.683, 5.825, 18.044], [8.971, 4.154, 21.831], [5.384, 7.126, 19.506], [0.207, 7.992, 19.734], [3.72, 1.383, 23.582], [0.22, 6.635, 23.592], [3.722, 10.514, 22.111], [7.321, 5.946, 15.177], [7.221, 6.634, 23.587], [1.972, 4.153, 21.826], [4.104, 5.776, 15.794], [7.174, 0.236, 20.051], [3.64, 8.306, 19.874], [5.66, 1.518, 19.467], [0.223, 3.824, 23.641], [7.279, 7.918, 19.294], [5.47, 7.929, 23.218], [0.22, 10.516, 22.112], [7.004, 4.296, 18.295], [7.219, 3.824, 23.643], [8.97, 5.122, 17.848], [0.22, 9.077, 23.641], [8.968, 1.43, 21.631], [3.698, 0.611, 19.85], [5.242, 0.406, 15.572], [3.697, 5.697, 19.867], [7.546, 2.437, 18.825], [8.925, 1.189, 19.513], [8.99, 6.742, 19.438], [8.97, 7.93, 23.218], [8.972, 6.681, 21.634], [3.722, 6.633, 23.59], [5.47, 2.678, 23.217], [5.468, 1.429, 21.631], [0.22, 1.383, 23.584], [1.743, 1.594, 19.545], [7.219, 9.075, 23.642], [5.372, 0.447, 17.756], [5.468, 6.677, 21.634], [0.217, 5.44, 19.963], [8.971, 2.678, 23.217], [1.97, 7.931, 23.222], [2.272, 3.197, 18.581], [7.361, 5.388, 20.011], [0.221, 5.268, 22.119], [5.472, 9.4, 21.826], [3.722, 5.267, 22.116], [7.221, 1.382, 23.588], [5.737, 4.889, 15.155], [7.221, 5.266, 22.116], [1.969, 6.681, 21.637], [1.971, 2.678, 23.214], [7.222, 10.516, 22.114], [3.72, 3.824, 23.642], [1.078, 6.408, 13.114], [4.988, 0.975, 13.68], [3.346, 2.63, 12.426], [1.844, 0.095, 13.261], [2.596, 8.075, 14.009], [1.2, 2.022, 12.097], [7.528, 1.477, 12.976], [5.976, 3.67, 16.618], [1.746, 0.872, 15.577], [1.154, 8.372, 11.913], [9.156, 6.522, 15.789], [7.237, 9.145, 17.338], [10.245, 9.524, 10.648], [5.01, 8.304, 17.776], [9.393, 7.723, 17.655], [3.823, 4.571, 17.82], [8.365, 8.639, 15.566], [0.327, 9.708, 16.002], [3.912, 7.922, 15.708], [5.28, 3.634, 13.713]]}, "notes_on_the_results": {"known_limit": "Where our DFT code holds a lanthanide's 4f shell in the core, it uses pslibrary's PAW files with an added f projector. That projector was set by agreement with VASP, so a repeat in VASP isn't wholly independent. "}, "run_times": ["melt and quench of 2 cells with the learned potential PET-MAD, 64 runs (164 atoms): 2,358 to 5,002 s each on 4 vCPUs (AMD EPYC, Intel Xeon).", "r²SCAN relaxation in our DFT code, 128 runs (164 atoms): 153 to 1,364 s each on 16 vCPUs (AMD EPYC, Intel Xeon).", "HSE06 single point in our DFT code, 4 runs (164 atoms): 832 to 1,126 s each on 16 vCPUs (AMD EPYC, Intel Xeon)."]}